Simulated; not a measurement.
{"formula": "Ce3Pd3Bi4", "space_group": "I-43d", "property": "relaxed structure and ground state", "method": {"name": "rev-vdW-DF2", "program": "VASP 6.6.1", "in_general": "The crystal is relaxed with density functional theory in VASP, a plane-wave PAW code, using rev-vdW-DF2, a nonlocal van der Waals functional, with spin. DFT starts from a learned potential's guess (PET-MAD or PET-OMat) where that lies near the starting structure, and from the starting structure too where the guess goes far. A few collinear magnetic orders are tried wherever a moment survives, and the relaxation keeps the starting symmetry unless such an order lowers it. All this is at 0 K, for perfectly ordered crystals, without zero-point energy, spin–orbit coupling or a Hubbard U. VASP gives the energies, forces and stresses, and our own optimiser moves the atoms and the cell, with the stress corrected for the finite cutoff.", "caveats": ["Spin–orbit coupling, which is left out, may narrow or close this gap. In our tests on 266 insulators with bismuth, pooled over methods from PBE and r²SCAN to hybrids and G₀W₀, it took 0.45 eV off the gap in the median, and up to 1.7."]}, "notes": ["Ce's 4f electrons are in the valence. Functionals often place such levels poorly, and we haven't tested rev-vdW-DF2 on them."], "structure": {"cell": {"a": 9.991}, "sites": [["Ce", "12a", 0.375, 0, 0.25], ["Pd", "12b", 0.875, 0, 0.25], ["Bi", "16c", 0.0871, 0.0871, 0.0871]], "relaxed_in": "rev-vdW-DF2", "starting_structure": "a calculated one from the Materials Project", "before_relaxation": {"space_group": "I-43d", "cell": {"a": 10.017}, "sites": [["Ce", "12a", 0.375, 0, 0.25], ["Pd", "12b", 0.875, 0, 0.25], ["Bi", "16c", 0.0849, 0.0849, 0.0849]]}}, "values": {"volume_Å3_per_atom": 24.93, "density_g_per_cm3": 10.49, "formation_energy_eV_per_atom": -0.786, "band_gap_eV": 0.21, "least_direct_gap_eV": 0.25, "magnetic_order": "none"}, "notes_on_the_results": {"notes": ["Relaxed Ce₃Pd₃Bi₄: space group I-43d, 20 atoms in the primitive cell, 24.93 Å³ per atom, 10.49 g/cm³", "Neighbours: Ce has 4 Pd at 3.06 Å and 8 Bi (4 at 3.42 and 4 at 3.50 Å). Pd has 4 Bi at 2.81 Å and 4 Ce at 3.06 Å. Bi has 3 Pd at 2.81 Å and 6 Ce (3 at 3.42 and 3 at 3.50 Å). The shortest Bi–Bi distance is 3.69 Å.", "Formation energy: −0.786 eV per atom, from fcc Ce (space group Fm-3m), fcc Pd (space group Fm-3m, ferromagnetic in rev-vdW-DF2, unlike the real metal) and rhombohedral Bi (space group R-3m).", "Magnetism: no moments survive from a start with parallel spins.", "Band gap (rev-vdW-DF2): 0.21 eV, indirect, from H to a point near k = (0.2, 0, 0). The least direct gap is 0.25 eV, at a point near k = (0.86, 0, 0). Spin–orbit coupling, which is left out, may narrow or close this gap. In our tests on 266 insulators with bismuth, pooled over methods from PBE and r²SCAN to hybrids and G₀W₀, it took 0.45 eV off the gap in the median, and up to 1.7. Here k is in the reciprocal axes of the conventional cell."]}, "run_times": {"this_calculation": ["VASP, rev-vdW-DF2 single point, 2 runs (20 atoms): 7.0 min (4×4×4 k-mesh) and 30 min (3×3×3 k-mesh, spin-polarised, light settings) on 32 vCPUs (Intel Xeon).", "The learned potential PET-OMat, finite-difference Hessian to precondition DFT's relaxation (20 atoms): 13 s on 4 vCPUs (AMD EPYC).", "VASP, rev-vdW-DF2 relaxation (20 atoms, 3×3×3 k-mesh, 2 steps): 6.6 min on 32 vCPUs (Intel Xeon).", "VASP, rev-vdW-DF2 single point with band energies (20 atoms, 4×4×4 k-mesh, bands at 49 k-points): 11 min on 32 vCPUs (Intel Xeon).", "Together these used 29 vCPU-hours."]}}